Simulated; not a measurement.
{"material": "amorphous Ti₀.₆Y₀.₄O₁.₈ on monolayer WS₂", "family": "amorphous insulators on monolayer channels", "design": {"channel": "WS2", "host": "Ti", "guest": "Y", "share": 0.4, "nitrogen": 0}, "what": "one periodic stack of amorphous Ti₀.₆Y₀.₄O₁.₈ and monolayer WS₂, with two interfaces", "formula": "Ti24W12Y16H8O76S24", "method": "A stack is periodic, with one perfect trigonal prismatic sheet of 12 formula units between the two faces of a film of the insulator. The film was melted and quenched alone by the learned potential PET-MAD, with every mass set to 25 u, and four hydrogens on each face, which extra anions balance (two H₂O in an oxide). Restraints kept it within 21 Å, the anions apart, and each hydrogen on an anion near its face. That potential, with D3's dispersion, laid the sheet on the film and set the stack's height. Then r²SCAN+rVV10 relaxed its atoms for up to about eight steps at Γ, and r²SCAN at one other k-point lined up the sheet and the film's middle by the potentials at their atoms. The insulator's edges are medians over 6 cells of the glass alone, which PET-MAD quenched and r²SCAN relaxed. They are from PBE0 with 1/ε∞ of exact exchange, in one snapshot of PET-MAD's zero-point and 300 K vibrations. The sheet is cut from the 2H crystal, as r²SCAN+rVV10 relaxes that. Its edges are the free sheet's in HSE06, each moved as spin–orbit coupling moves r²SCAN's. The code is our DFT code, but for the crystal, the spin–orbit shifts and the glass's ε∞, which are VASP's.", "check_against_measurements": {"summary": "This method failed its check, against 20 barriers for holes by photoemission on MoS₂ and WS₂ of one or more layers. A change of insulator was 1.31 eV off (root mean square), where 0.5 was allowed and predicting no change gives 1.28. The values were 1.0 eV off, and the worst, one each of TiO₂ and ZnO, 2.5 eV. Three changes of channel on silica were 0.95 eV off, against 0.57. Six conduction edges by internal photoemission were from 0.4 eV too low to 1.4 eV too high. These figures are from before hydrogen was tethered to the anions in the melt. The channel's gap, which the barrier for electrons subtracts, is unchecked, as are the density, the permittivity and the bonds.", "properties": {}}, "caveats": ["The barriers rest on the dipoles of the film's faces, which the potential and the assumed amount of hydrogen set, and the standard errors leave that out. The potential feels no long-range field, and nothing keeps a film unpolarised. So a stack's barriers are for the film's middle, between faces whose own can differ by 2 eV. An insulator that is grown on a sheet may meet it quite differently, and its screening of the sheet's gap isn't included.", "A stack has a gap if r²SCAN gives it over 0.3 eV at its one k-point. The others are averaged in, and the mean is unsound if they are the majority.", "By our own rule, a cell is partly crystallised if its cations' strongest Bragg peak is over half a perfect crystal's. Glassy ones have 0.15 to 0.4 of it, and some lie between.", "The hybrid's gaps of these glasses can miss those of real films by about 2 eV either way. Silica's is 9.9 eV against a measured 8.9 (Afanas'ev and Stesmans, 2000).", "The quick quench leaves defects in some films, such as molecules of water, or silicon with under four anions."], "this_stack": {"electron_barrier_ev": 1.241, "hole_barrier_ev": 1.755, "r2scan_gap_at_one_k_point_ev": 2.244}, "mean_of_all_stacks": {"electron_barrier_ev": 1.082, "hole_barrier_ev": 1.915, "percent_with_a_gap": 100.0}, "partly_crystallised": false, "strongest_bragg_peak_of_the_cations": 0.261, "closest_pair_across_without_hydrogen": {"atoms": "S–O", "angstrom": 2.8}, "hydrogens_on_no_anion": 0, "oxygens_with_two_or_more_hydrogens": 1, "quench_ps": 14.1, "structure_from_learned_potential": {"lattice_angstrom": [[10.97, 0.0, 0.0], [-5.485, 9.5, 0.0], [0.0, 0.0, 24.501]], "sites_fractional": [["W", 0.1681, 0.6705, 0.0575], ["S", 0.8365, 0.3391, 0.9956], ["S", 0.8347, 0.3361, 0.1221], ["W", 0.3351, 0.0043, 0.0579], ["S", 0.0006, 0.6707, 0.9944], ["S", 0.0029, 0.6713, 0.1222], ["W", 0.1676, 0.1711, 0.0588], ["S", 0.8348, 0.836, 0.9939], ["S", 0.834, 0.8374, 0.1209], ["W", 0.3346, 0.504, 0.0577], ["S", 0.0023, 0.1706, 0.9938], ["S", 0.9995, 0.1693, 0.1217], ["W", 0.5009, 0.8368, 0.0567], ["S", 0.1682, 0.5038, 0.994], ["S", 0.1687, 0.5047, 0.1217], ["W", 0.5017, 0.3371, 0.0582], ["S", 0.1663, 0.0041, 0.9963], ["S", 0.168, 0.0038, 0.1222], ["W", 0.6681, 0.6702, 0.0579], ["S", 0.3344, 0.336, 0.9942], ["S", 0.3351, 0.3381, 0.1219], ["W", 0.8344, 0.0035, 0.0571], ["S", 0.5023, 0.6696, 0.9937], ["S", 0.502, 0.6717, 0.1213], ["W", 0.668, 0.1707, 0.0577], ["S", 0.3341, 0.8384, 0.993], ["S", 0.3354, 0.8377, 0.1209], ["W", 0.8357, 0.5046, 0.059], ["S", 0.5015, 0.1713, 0.9942], ["S", 0.5016, 0.1705, 0.1216], ["W", 0.0007, 0.8362, 0.0587], ["S", 0.6694, 0.504, 0.9952], ["S", 0.6679, 0.5045, 0.1223], ["W", 0.0026, 0.3376, 0.0582], ["S", 0.6687, 0.0047, 0.9933], ["S", 0.6669, 0.0033, 0.1201], ["O", 0.4125, 0.5873, 0.8407], ["Y", 0.7039, 0.9005, 0.6591], ["O", 0.203, 0.1534, 0.4118], ["Y", 0.5583, 0.1488, 0.5243], ["O", 0.2763, 0.5904, 0.5347], ["Ti", 0.937, 0.4883, 0.5813], ["O", 0.8354, 0.4911, 0.8349], ["O", 0.7132, 0.5673, 0.4709], ["O", 0.345, 0.71, 0.4262], ["O", 0.0354, 0.3964, 0.6057], ["Ti", 0.8622, 0.8928, 0.3756], ["O", 0.3757, 0.4704, 0.6078], ["O", 0.9895, 0.5992, 0.4033], ["O", 0.9983, 0.8705, 0.6927], ["O", 0.9683, 0.2483, 0.2957], ["O", 0.8498, 0.3762, 0.6846], ["Y", 0.3568, 0.1817, 0.76], ["Y", 0.8076, 0.1003, 0.8171], ["Y", 0.7814, 0.7856, 0.5044], ["O", 0.3192, 0.33, 0.8163], ["O", 0.573, 0.9153, 0.8274], ["O", 0.7427, 0.1336, 0.4928], ["O", 0.9768, 0.543, 0.5169], ["Ti", 0.6367, 0.2976, 0.8416], ["O", 0.7597, 0.3181, 0.5757], ["O", 0.0526, 0.3275, 0.5036], ["Ti", 0.0718, 0.787, 0.4107], ["Y", 0.3277, 0.9087, 0.8316], ["Ti", 0.0695, 0.2059, 0.3407], ["Y", 0.9082, 0.8478, 0.7844], ["Y", 0.5427, 0.775, 0.378], ["Ti", 0.2165, 0.408, 0.5533], ["O", 0.6867, 0.1389, 0.2694], ["O", 0.2384, 0.5796, 0.6801], ["Y", 0.8837, 0.1612, 0.5643], ["O", 0.7259, 0.4229, 0.3145], ["Ti", 0.8974, 0.7314, 0.6487], ["O", 0.4123, 0.09, 0.4567], ["O", 0.6487, 0.6744, 0.7947], ["O", 0.9954, 0.0568, 0.5093], ["O", 0.5806, 0.4231, 0.8776], ["O", 0.1754, 0.7842, 0.4705], ["O", 0.4527, 0.8997, 0.517], ["O", 0.1211, 0.0636, 0.7792], ["O", 0.2182, 0.9987, 0.8842], ["Ti", 0.7395, 0.0785, 0.4225], ["Y", 0.7676, 0.5626, 0.3818], ["Ti", 0.1084, 0.2149, 0.4586], ["Ti", 0.364, 0.8782, 0.4478], ["O", 0.2503, 0.2873, 0.3142], ["O", 0.2266, 0.037, 0.5736], ["O", 0.4738, 0.1817, 0.342], ["O", 0.2935, 0.3502, 0.4992], ["O", 0.5373, 0.6394, 0.508], ["O", 0.2784, 0.187, 0.6837], ["Ti", 0.8513, 0.4538, 0.7573], ["O", 0.8898, 0.7545, 0.2392], ["O", 0.9243, 0.8115, 0.5786], ["O", 0.577, 0.3936, 0.7741], ["Ti", 0.6751, 0.2418, 0.6421], ["O", 0.2549, 0.9168, 0.3814], ["O", 0.7296, 0.9701, 0.343], ["Y", 0.3315, 0.8102, 0.7027], ["Ti", 0.6588, 0.2424, 0.3244], ["Ti", 0.8074, 0.0762, 0.2818], ["O", 0.5968, 0.3765, 0.6645], ["O", 0.0375, 0.515, 0.7553], ["O", 0.9868, 0.6284, 0.6329], ["Ti", 0.4887, 0.7635, 0.5455], ["Ti", 0.3436, 0.4196, 0.3659], ["Y", 0.0575, 0.1098, 0.6973], ["O", 0.7333, 0.8909, 0.4372], ["O", 0.7112, 0.7221, 0.3589], ["O", 0.7203, 0.2115, 0.8842], ["O", 0.0334, 0.2778, 0.8377], ["Ti", 0.514, 0.7509, 0.7951], ["O", 0.5025, 0.1341, 0.6129], ["O", 0.962, 0.7839, 0.3439], ["O", 0.7377, 0.2686, 0.7801], ["O", 0.8324, 0.989, 0.7402], ["O", 0.8222, 0.5974, 0.7276], ["O", 0.4471, 0.5079, 0.7191], ["O", 0.348, 0.9766, 0.7486], ["O", 0.699, 0.6816, 0.6603], ["Ti", 0.5238, 0.4644, 0.4844], ["O", 0.7269, 0.1094, 0.6403], ["O", 0.5444, 0.9686, 0.4097], ["O", 0.5203, 0.3324, 0.5298], ["O", 0.4709, 0.146, 0.835], ["O", 0.0822, 0.3163, 0.7183], ["Y", 0.1291, 0.5467, 0.4568], ["Ti", 0.0608, 0.0183, 0.5733], ["O", 0.144, 0.2237, 0.5922], ["O", 0.9758, 0.0214, 0.3196], ["Y", 0.3735, 0.2526, 0.6063], ["O", 0.6802, 0.8817, 0.5593], ["O", 0.517, 0.7843, 0.7179], ["Ti", 0.0451, 0.4333, 0.6841], ["O", 0.4107, 0.5809, 0.335], ["O", 0.1726, 0.3781, 0.4016], ["Ti", 0.4068, 0.5908, 0.6626], ["O", 0.9501, 0.1338, 0.41], ["O", 0.3157, 0.7181, 0.7861], ["O", 0.0735, 0.784, 0.8175], ["O", 0.794, 0.9538, 0.2271], ["O", 0.9429, 0.8371, 0.4366], ["O", 0.9201, 0.0242, 0.6242], ["O", 0.4625, 0.7612, 0.6211], ["O", 0.9017, 0.9788, 0.8513], ["Y", 0.1994, 0.4546, 0.7968], ["Ti", 0.3412, 0.1083, 0.3935], ["Y", 0.1206, 0.1397, 0.8604], ["O", 0.7518, 0.2314, 0.3847], ["Ti", 0.6262, 0.5176, 0.7093], ["O", 0.488, 0.4194, 0.4097], ["Ti", 0.5096, 0.4851, 0.8263], ["H", 0.7215, 0.9291, 0.2], ["H", 0.8084, 0.6614, 0.2398], ["H", 0.8536, 0.8193, 0.2361], ["H", 0.9601, 0.783, 0.3036], ["H", 0.0423, 0.6851, 0.8134], ["H", 0.7935, 0.2743, 0.9091], ["H", 0.1312, 0.9117, 0.8911], ["H", 0.8314, 0.5696, 0.852]]}, "structure_after_r2scan": {"lattice_angstrom": [[10.97, 0.0, 0.0], [-5.485, 9.5, 0.0], [0.0, 0.0, 24.501]], "sites_fractional": [["W", 0.1244, 0.6977, 0.0439], ["S", 0.7908, 0.3677, 0.9819], ["S", 0.7916, 0.3649, 0.1091], ["W", 0.2926, 0.0317, 0.0441], ["S", 0.9566, 0.6972, 0.9801], ["S", 0.9596, 0.699, 0.1088], ["W", 0.1245, 0.1983, 0.0446], ["S", 0.7898, 0.8633, 0.9805], ["S", 0.7919, 0.8644, 0.1085], ["W", 0.291, 0.5313, 0.0441], ["S", 0.9576, 0.1975, 0.9804], ["S", 0.9579, 0.1981, 0.1086], ["W", 0.4582, 0.8644, 0.0448], ["S", 0.1241, 0.5308, 0.9798], ["S", 0.1246, 0.5315, 0.1082], ["W", 0.4584, 0.3646, 0.0448], ["S", 0.1242, 0.0309, 0.981], ["S", 0.1249, 0.0311, 0.1082], ["W", 0.624, 0.6985, 0.0454], ["S", 0.2921, 0.3642, 0.9801], ["S", 0.2909, 0.3648, 0.1084], ["W", 0.7914, 0.031, 0.0444], ["S", 0.4584, 0.6985, 0.9804], ["S", 0.4562, 0.6973, 0.109], ["W", 0.6247, 0.1984, 0.0447], ["S", 0.2928, 0.8643, 0.98], ["S", 0.2907, 0.8644, 0.1082], ["W", 0.7915, 0.5328, 0.0455], ["S", 0.4588, 0.1987, 0.9803], ["S", 0.4577, 0.1974, 0.1088], ["W", 0.9572, 0.8637, 0.0444], ["S", 0.625, 0.534, 0.9821], ["S", 0.6239, 0.5315, 0.1096], ["W", 0.9579, 0.3649, 0.0444], ["S", 0.624, 0.0311, 0.9806], ["S", 0.625, 0.0312, 0.1087], ["O", 0.4363, 0.5674, 0.8484], ["Y", 0.7134, 0.8935, 0.6644], ["O", 0.2064, 0.1431, 0.417], ["Y", 0.5679, 0.1443, 0.5279], ["O", 0.2854, 0.5811, 0.5412], ["Ti", 0.9471, 0.4761, 0.5881], ["O", 0.8681, 0.4843, 0.8321], ["O", 0.7201, 0.5632, 0.4764], ["O", 0.3513, 0.701, 0.433], ["O", 0.0582, 0.3934, 0.609], ["Ti", 0.8674, 0.8863, 0.3785], ["O", 0.3956, 0.4586, 0.6122], ["O", 0.9935, 0.5904, 0.4087], ["O", 0.9909, 0.8528, 0.6959], ["O", 0.9743, 0.247, 0.3038], ["O", 0.8782, 0.3783, 0.6816], ["Y", 0.3559, 0.1388, 0.7746], ["Y", 0.832, 0.0985, 0.8146], ["Y", 0.7849, 0.7821, 0.5086], ["O", 0.337, 0.3075, 0.8257], ["O", 0.6019, 0.8984, 0.8336], ["O", 0.7491, 0.1244, 0.4965], ["O", 0.9804, 0.5265, 0.5226], ["Ti", 0.6771, 0.2994, 0.8415], ["O", 0.7736, 0.3006, 0.5805], ["O", 0.0611, 0.3173, 0.5102], ["Ti", 0.0755, 0.7771, 0.4168], ["Y", 0.3958, 0.9049, 0.8437], ["Ti", 0.0758, 0.1991, 0.3468], ["Y", 0.9046, 0.8325, 0.7886], ["Y", 0.5474, 0.7689, 0.3824], ["Ti", 0.2296, 0.3997, 0.5602], ["O", 0.6904, 0.1409, 0.2742], ["O", 0.2664, 0.5491, 0.6883], ["Y", 0.8859, 0.1517, 0.5688], ["O", 0.7268, 0.4184, 0.3205], ["Ti", 0.8905, 0.7135, 0.6521], ["O", 0.4135, 0.0788, 0.4625], ["O", 0.6647, 0.6539, 0.7978], ["O", 0.0008, 0.0493, 0.5146], ["O", 0.609, 0.4047, 0.8817], ["O", 0.179, 0.7745, 0.4767], ["O", 0.4566, 0.8915, 0.5233], ["O", 0.1215, 0.0466, 0.7829], ["O", 0.2517, 0.9937, 0.8657], ["Ti", 0.7444, 0.0715, 0.426], ["Y", 0.7717, 0.5586, 0.3873], ["Ti", 0.1144, 0.2077, 0.4647], ["Ti", 0.3681, 0.8684, 0.4544], ["O", 0.2565, 0.2817, 0.3201], ["O", 0.2269, 0.0207, 0.5828], ["O", 0.4737, 0.1737, 0.3478], ["O", 0.2995, 0.3421, 0.5031], ["O", 0.5448, 0.6347, 0.5144], ["O", 0.3, 0.1726, 0.6955], ["Ti", 0.8795, 0.4535, 0.7547], ["O", 0.9031, 0.7748, 0.2377], ["O", 0.915, 0.8027, 0.5844], ["O", 0.5881, 0.3712, 0.7796], ["Ti", 0.6851, 0.2324, 0.6478], ["O", 0.2583, 0.9041, 0.3865], ["O", 0.7354, 0.9651, 0.3461], ["Y", 0.3324, 0.7696, 0.7146], ["Ti", 0.6595, 0.2385, 0.3302], ["Ti", 0.813, 0.0815, 0.2866], ["O", 0.6095, 0.3617, 0.67], ["O", 0.0721, 0.5305, 0.7499], ["O", 0.9903, 0.6269, 0.6331], ["Ti", 0.4941, 0.7568, 0.5526], ["Ti", 0.35, 0.4148, 0.3715], ["Y", 0.0749, 0.0963, 0.7012], ["O", 0.7383, 0.8848, 0.4402], ["O", 0.7152, 0.7159, 0.3619], ["O", 0.7803, 0.2248, 0.8811], ["O", 0.0574, 0.2717, 0.84], ["Ti", 0.5374, 0.7298, 0.8015], ["O", 0.5156, 0.1265, 0.6151], ["O", 0.9671, 0.7767, 0.348], ["O", 0.7664, 0.2674, 0.7749], ["O", 0.8405, 0.9755, 0.7425], ["O", 0.829, 0.5847, 0.7275], ["O", 0.4527, 0.4871, 0.7297], ["O", 0.3594, 0.9418, 0.7607], ["O", 0.6772, 0.6549, 0.6655], ["Ti", 0.5314, 0.4595, 0.4908], ["O", 0.7332, 0.0988, 0.6502], ["O", 0.5484, 0.9608, 0.4152], ["O", 0.5277, 0.326, 0.5356], ["O", 0.5246, 0.1329, 0.8384], ["O", 0.0798, 0.2909, 0.7264], ["Y", 0.1355, 0.5372, 0.463], ["Ti", 0.0637, 0.0078, 0.5787], ["O", 0.1606, 0.2146, 0.5997], ["O", 0.9842, 0.0161, 0.3244], ["Y", 0.3823, 0.2356, 0.6153], ["O", 0.6865, 0.8798, 0.5648], ["O", 0.5313, 0.7672, 0.7259], ["Ti", 0.0703, 0.4192, 0.687], ["O", 0.4135, 0.575, 0.34], ["O", 0.1788, 0.3711, 0.4074], ["Ti", 0.4469, 0.5819, 0.6674], ["O", 0.9557, 0.1274, 0.415], ["O", 0.3375, 0.6965, 0.7987], ["O", 0.0348, 0.7489, 0.8266], ["O", 0.8131, 0.9809, 0.2259], ["O", 0.9447, 0.8268, 0.4406], ["O", 0.9295, 0.0221, 0.6289], ["O", 0.4702, 0.7488, 0.6285], ["O", 0.9094, 0.97, 0.8547], ["Y", 0.2298, 0.4406, 0.7978], ["Ti", 0.3415, 0.0945, 0.3992], ["Y", 0.127, 0.1239, 0.8652], ["O", 0.7536, 0.2254, 0.3895], ["Ti", 0.6301, 0.4941, 0.7178], ["O", 0.4962, 0.4199, 0.4155], ["Ti", 0.5248, 0.4608, 0.8333], ["H", 0.7507, 0.9717, 0.1965], ["H", 0.8144, 0.6879, 0.2394], ["H", 0.8775, 0.8477, 0.2338], ["H", 0.9748, 0.7856, 0.3082], ["H", 0.0821, 0.7155, 0.8028], ["H", 0.8751, 0.3014, 0.888], ["H", 0.165, 0.9057, 0.8554], ["H", 0.922, 0.5876, 0.8409]]}, "definitions": "The barrier for holes is the channel's valence edge less the insulator's, and that for electrons is the insulator's conduction edge less the channel's. By our own rule, the glass's valence edge passes over one filled level for every 20 anions, which in oxides usually puts it 0.2 to 0.7 eV under the highest, and with nitrogen can put it further. Its conduction edge passes over up to as many empty levels that are spread over fewer than ten atoms.", "run_times": ["r²SCAN and HSE06 on the channel in our DFT code, 2 runs (3 to 12 atoms): 22 to 28 s each on 16 vCPUs (AMD EPYC, Intel Xeon).", "melt, quench and vibrations of the glass with PET-MAD, 6 runs (98 atoms): 1,936 to 2,183 s each on 4 vCPUs (AMD EPYC).", "r²SCAN relaxation of the glass in our DFT code, 6 runs (98 atoms): 217 to 572 s each on 16 vCPUs (AMD EPYC, Intel Xeon).", "levels of the glass in our DFT code, once with HSE06 and twice with dielectric-dependent PBE0, 6 runs (98 atoms): 278 to 451 s each on 16 vCPUs (AMD EPYC).", "melt and quench of the film with PET-MAD, 16 runs (124 atoms): 1,839 to 3,782 s each on 4 vCPUs (AMD EPYC).", "relaxation of the sheet on the film with PET-MAD and D3, 16 runs (160 atoms): 332 to 733 s each on 4 vCPUs (AMD EPYC, Intel Xeon).", "r²SCAN+rVV10 relaxation of the stack in our DFT code, 16 runs (160 atoms): 65 to 120 s each on 16 vCPUs (AMD EPYC, Intel Xeon)."]}